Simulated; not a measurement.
{"property": "adsorption energy", "adsorbate": "O", "adsorbate_name": "oxygen atom", "adsorbate_formula": "O", "surface": "bare monoclinic WO₃(001)", "series": ["Adsorption of single atoms on bare monoclinic WO₃(001), changing the element", "Adsorption of OHx on bare monoclinic WO₃(001), changing the number of H", "Adsorption of O on bare oxides, changing the oxide"], "definition": "The energy of the slab with one adsorbate, less those of the relaxed clean slab and the free adsorbate, so that a negative one means binding. It has no zero-point, thermal or spin–orbit term.", "method": "Plane-wave PAW DFT, with a dipole correction and Gaussian smearing of 0.01 eV, extrapolated to none. r²SCAN+rVV10 relaxed the slabs at a cutoff of 570 eV with a shifted 2×2 mesh. rev-vdW-DF2, RPBE-D3, HSE06-D3 and ωB97M-V are self-consistent single points on those structures, at 510 eV (570 for ωB97M-V). D3 is the dftd3 library's, with zero damping for RPBE and Becke–Johnson damping for HSE06. The free adsorbate is in a box, at Γ. The DFT code's cutoffs are the middle of a smooth edge, and its single points have its search for lower electronic states. The slab's runs have no spin, and that with the adsorbate was tested for a magnetic state.", "slab": "The slab was cut from the bulk crystal, with 4 layers of octahedra, of which the lowest 2 are held. Half of the outer W keep their upright O. Its back is bare and relaxed. Its cell has 96 O and 32 W, and one adsorbate on one side, which is 0.92 per nm².", "search": "The learned potential PET-MAD with D3 proposed poses from 64 starts and 8 further moves. DFT took a few steps in 20 trials, starting with 0 or 2 unpaired electrons, and went on to relax 2. The search didn't look for reactions with the surface or for sites beneath it, which may lie lower. Starts were put in contact, so a barrier may lie between the gas and a structure here.", "known_errors": "Against 25 measured energies of small molecules on bare MgO, TiO₂ and ZnO, r²SCAN+rVV10 passed our check. It missed them by 0.12 eV on average (20% of their mean), always binding too strongly, and changes between like cases by 0.08 eV (23%). The other methods' errors in the energies were 9% in rev-vdW-DF2, 17% in RPBE-D3, 24% in HSE06-D3 and 19% in ωB97M-V. None of those adsorbates was a radical or a reactive fragment, so this case counts as unchecked. In 76 adsorptions of molecules on silicon and, less often, its oxide and nitride, mostly weak ones, the mean differences from our values corrected to CCSD(T) were 8% (0.05 eV) for r²SCAN+rVV10, 10% for rev-vdW-DF2, 12% for ωB97M-V, 15% for RPBE-D3 and 17% for HSE06-D3. In 70 random cases, two searches that were at least as thorough as this one differed by over 0.05 eV in five (by up to 1.2 eV, or about 50%), and in a sixth only one of them found a minimum with the molecule whole. So a lower structure is missed in a few per cent or more. In 25 cases, 1.3 to 2 times the area moved the energy by 0.02 eV on average (1%), and 0.19 at most. In 27 cases on nine crystalline faces, a slab half as thick again moved it by 0.01 eV on average (1%) and 0.08 at most, but on rutile TiO₂(110) the thickness moved it by up to 0.3 eV (12%).", "notes": ["The crystal's relaxed lattice is up to 2.5% from the measured one (Acta Cryst. B 25, 1420), and the slab's W planes lie 3 to 4% further apart than in that relaxed crystal."], "adsorption_energy_eV": {"r²SCAN+rVV10": -1.88, "rev-vdW-DF2": -2.22, "RPBE-D3": -1.66, "HSE06-D3": -1.49, "ωB97M-V": -1.58}, "the_same_from_half_of_O2_eV": {"r²SCAN+rVV10": 0.96, "rev-vdW-DF2": 0.87, "RPBE-D3": 1.23, "HSE06-D3": 1.22, "ωB97M-V": 1.09}, "in_r²SCAN+rVV10": {"geometry": {"about": "A bond here is a distance within 0.4 Å of the sum of two covalent radii, or 0.3 Å with H.", "binding": "It is bonded to 1 O and 1 W of the surface.", "bonds_to_the_surface": {"adsorbate O to surface W (which had bonds to 6 O)": {"ang": [1.89], "bond_index_ICOBI": [0.91]}, "adsorbate O to surface O (which had bonds to 1 W)": {"ang": [1.44], "bond_index_ICOBI": [0.98]}}, "height_of_its_lowest_O_over_the_outermost_O_ang": -0.15, "largest_move_in_the_slab_but_for_H_ang": {"O": 0.65}, "shortest_distance_to_its_periodic_images_ang": 10.42}, "parts_of_the_energy_eV": {"straining_the_slab": 1.61, "joining_the_two_in_those_shapes": -3.49}, "rVV10's_term_within_the_whole_eV": -0.12, "bader_charges_e": {"net_on_the_adsorbate's_atoms": -0.44, "at_its_closest_bonds_before_and_after": {"surface W (which had bonds to 6 O)": [3.12, 3.15], "surface O (which had bonds to 1 W)": [-0.79, -0.42]}}, "shift_of_the_vacuum_level_on_adsorption_eV": 0.05, "moments_muB": {"free_adsorbate": 2.0, "clean_slab": 0.0, "slab_with_the_adsorbate": 0.0, "of_which_on_the_adsorbate_by_hirshfeld": 0.0}, "vibrations": {"about": "Harmonic and unscaled. The slab is fixed but for atoms bonded to the adsorbate (unless 6.5 or more times as heavy as their partner), so some modes are partly the slab's. The zero-point change is with all of it fixed. The adsorbed list has only modes with over 12% of their kinetic energy on the adsorbate. Modes against the surface are rough, and those under 100 cm⁻¹ aren't listed.", "adsorbed_per_cm": [978], "change_of_zero_point_energy_on_adsorption_eV": 0.09}, "structure": {"about": "In Å, from the slab's nearest atom, with z along the outward normal.", "cell_ang": [[10.416, 0.0, 0.0], [-0.042, 10.416, 0.0], [0.0, 0.0, 33.0]], "adsorbate": ["O 1.12 -0.90 -0.18"], "nearest_atoms_of_the_slab": ["O 0.00 0.00 0.00", "W 0.57 -0.08 -1.80", "O 2.03 -1.25 -2.44", "O -0.65 -1.45 -2.33", "O 1.71 1.37 -1.80", "O 1.76 -3.76 -1.83", "O -0.96 1.18 -1.94", "W 3.18 -2.69 -2.51", "O 0.54 0.29 -3.96", "O 4.61 -1.51 -2.22"]}}, "orbital_levels_from_the_vacuum_eV": {"about": "A thin slab's edges differ from a thick crystal's, and may be those of either face. An empty level within 1.2 eV of the vacuum is left out.", "r²SCAN+rVV10": {"clean_slab_over_the_whole_zone": {"highest_filled": -8.24, "lowest_empty": -6.9}, "free_adsorbate": {"highest_filled": -7.89, "lowest_empty": -5.43}, "clean_slab_on_the_mesh": {"highest_filled": -8.37, "lowest_empty": -6.31}, "with_the_adsorbate_on_the_mesh": {"highest_filled": -7.87, "lowest_empty": -6.36, "shares_of_those_on_the_adsorbate": [0.42, 0.0]}}, "HSE06": {"clean_slab_over_the_whole_zone": {"highest_filled": -8.99, "lowest_empty": -6.78}, "free_adsorbate": {"highest_filled": -9.06, "lowest_empty": -4.72}, "clean_slab_on_the_mesh": {"highest_filled": -9.12, "lowest_empty": -6.17}, "with_the_adsorbate_on_the_mesh": {"highest_filled": -8.7, "lowest_empty": -6.25, "shares_of_those_on_the_adsorbate": [0.42, 0.0]}}}, "runs_below": "They are those on the slab with its adsorbate, and any that ran out of memory. The references' had like inputs, and are left out with their warnings. The first steps were stopped after six on purpose, which the DFT code can call a failure.", "run_times": ["search for poses with the learned potential PET-MAD-S 1.6.0 and D3 (129 atoms): 516 s on 16 vCPUs (Intel Xeon).", "r²SCAN+rVV10 first steps from several poses in the DFT code, 5 runs (129 atoms): 528 to 607 s each on 16 vCPUs (AMD EPYC).", "r²SCAN+rVV10 forces at displaced structures, for vibrations, in the DFT code (129 atoms): 405 s on 16 vCPUs (AMD EPYC).", "r²SCAN+rVV10 single point, 2 runs (129 atoms): 227 to 413 s each on 16 vCPUs (AMD EPYC).", "rev-vdW-DF2 and RPBE single points (129 atoms): 76 s on 8 vCPUs (AMD EPYC).", "HSE06 single point (129 atoms): 25 s on one H200.", "ωB97M-V single point (129 atoms): 63 s on one H200."]}